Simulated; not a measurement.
{"formula": "CoV2O6", "space_group": "C2/m", "property": "refractive index and optical absorption", "method": {"name": "r²SCAN+U by independent particles, moved to HSE06's gap, without excitons, local fields, phonons or spin–orbit coupling", "program": "dft", "known_error": "We have no test on magnets, and in our tests on 54 other crystals with direct gaps over 1.2 eV, it missed the refractive index measured below the gap by 3% on average."}, "notes": ["In a magnet one shift for all transitions is crude, and those within an ion's own shell, which colour many such crystals, are missing.", "The onsets share the error of HSE06's gap. In our tests on 44 magnetic insulators of 3d metals, HSE06 missed the measured gap, mostly an edge of absorption, by 0.7 eV on average, and was usually too wide.", "The remaining notes are on the crystal's structure and ground state.", "In our tests on oxides, the gap in r²SCAN with a U missed measured ones by 0.5 eV on average, and was about as often too wide as too narrow.", "r²SCAN+U can choose the wrong magnetic order, or give one to a crystal that really has none."], "caution": "The crystal's structure or ground state is in some doubt; see the notes after the results.", "structure": {"cell": {"a": 9.269, "b": 3.464, "c": 6.7, "beta": 110.84}, "sites": [["Co", "2a", 0, 0, 0], ["V", "4i", 0.1973, 0, 0.6609], ["O", "4i", 0.0408, 0, 0.7285], ["O", "4i", 0.3066, 0, 0.4343], ["O", "4i", 0.35, 0, 0.888]], "relaxed_in": "r²SCAN+U (U = 2.3 eV on Co and 1 eV on V)", "starting_structure": "a calculated one from the Materials Project"}, "values": {"refractive_index_at_long_wavelengths": 2.38, "electronic_permittivity": 5.66, "refractive_index_at_589_nm": 2.52, "refractive_index_at_589_nm_by_polarisation": {"along b": 2.42, "perpendicular to the ab plane": 2.42, "along a": 2.71}, "birefringence_at_long_wavelengths": 0.246, "birefringence_at_589_nm": 0.3, "abbe_number": 12, "onset_of_direct_absorption_at_1_per_μm_eV": 3.25, "onset_above_band_gap_eV": 0.02, "onset_of_direct_absorption_at_10_per_μm_eV": 3.44, "direct_absorption_at_589_nm_per_μm": 0, "efficiency_of_an_ideal_solar_cell_0.5_μm_thick_by_direct_absorption_percent": 2.5}, "ground_state": {"method": "r²SCAN+U", "program": "dft", "energy_above_hull_meV_per_atom": 0, "magnetic_order": "antiferromagnetic", "kind_of_order_is_decided_in_this_method": false}, "notes_on_the_results": {"notes": ["Every transition is moved up by 0.85 eV, which makes the least direct gap 3.25 eV, as in HSE06. The band gap in HSE06 is 3.23 eV, and without phonons nothing is absorbed between the two.", "The transition across r²SCAN+U's least direct gap is weak: its Kane energy 2|p|²/m is 0.08 eV, as a mean over polarisations. No transition at that point up to 3.0 eV higher has a mean Kane energy of 1 eV.", "Some polarisation reaches 1 per μm at 3.25 eV, and at 3.36 eV all of them do, a spread of 0.11 eV.", "Up to 10 eV, the mean ε₂, smoothed, has peaks of 9.0 at 5.0 eV and 6.5 at 7.8 eV.", "The remaining notes are on the crystal's structure and ground state.", "The magnetic order is undecided, since the lowest states are too close to rank with confidence.", "The gap depends on the order: in r²SCAN+U and on the same k-points, another state, with a net moment of 3.0 μB per formula unit, has a gap that is 0.09 eV narrower."]}, "run_times": {"this_property": ["HSE06 single point with band energies (18 atoms, 54 k-points, bands at 7 k-points, spin-polarised): 7.1 min on 16 vCPUs (AMD EPYC).", "r²SCAN+U single point with independent-particle optics, 2 runs (18 atoms, 242 k-points, spin-polarised): 32 s (1 k-point for the optics, 55 empty bands) and 9.2 min (78 empty bands) on 16 vCPUs (AMD EPYC).", "Together these used 4.5 vCPU-hours."]}}